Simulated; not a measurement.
{"formula": "C3H16As2N2O8", "space_group": "C2/c", "property": "spin–orbit splittings at the band edges", "method": {"name": "r²SCAN with spin–orbit coupling", "program": "dft", "known_error": "In our tests on 11 semiconductors with no atom heavier than tellurium, r²SCAN's split-off energies were typically 5% under the measured ones (in Carrier and Wei, arXiv:cond-mat/0403409), while its gaps are usually too narrow, and its spin splittings have had only one test against measurement (Sakano et al., arXiv:1205.3005)."}, "notes": ["The bands, and so the gap, were made self-consistent with spin–orbit coupling, with no atom moved.", "The crystal has an inversion, which with time reversal keeps every level twofold, so no band's spins are split.", "Coordinates of k are in the reciprocal axes of the conventional cell.", "The remaining notes are on the crystal's structure and ground state.", "In a crystal of molecules, the gap in r²SCAN+rVV10 was typically 35 to 45% narrower than by G₀W₀ in our tests."], "values": {"r²SCAN_gap_without_the_coupling_eV": 5.21, "r²SCAN_gap_with_the_coupling_eV": 5.21, "valence_top_at": "near k = (0.47, 0.31, −0.5)", "conduction_bottom_at": "Γ", "valence_spin_splitting_meV": 0, "valence_spin_splitting_coefficient_α_eV_Å": 0, "conduction_spin_splitting_meV": 0, "conduction_spin_splitting_coefficient_α_eV_Å": 0}, "structure": {"cell": {"a": 18.906, "b": 4.582, "c": 14.914, "beta": 127.45}, "sites": [["C", "4e", 0, 0.1321, 0.25], ["C", "8f", 0.0817, 0.3196, 0.2963], ["H", "8f", -0.0079, 0.2356, 0.9405], ["H", "8f", 0.0118, -0.0088, 0.3171], ["H", "8f", 0.0729, 0.4553, 0.2301], ["H", "8f", 0.0952, 0.4602, 0.3642], ["H", "8f", 0.154, 0.0093, 0.2808], ["H", "8f", 0.1755, 0.0128, 0.4104], ["H", "8f", 0.1584, 0.3854, 0.6575], ["H", "8f", 0.217, 0.2736, 0.3758], ["As", "8f", 0.1405, 0.1577, 0.082], ["O", "8f", 0.0492, 0.3339, 0.9661], ["O", "8f", 0.105, 0.0947, 0.628], ["O", "8f", 0.1946, 0.4281, 0.1829], ["O", "8f", 0.2053, 0.0408, 0.0501], ["N", "8f", 0.162, 0.1364, 0.3434]], "relaxed_in": "r²SCAN+rVV10", "starting_structure": "a measured one from the Crystallography Open Database"}, "ground_state": {"method": "r²SCAN+rVV10", "program": "dft", "energy_above_hull_meV_per_atom": 102, "magnetic_order": "none"}, "notes_on_the_results": {"notes": ["Without the coupling, neither edge is a threefold level that lies clear of the other bands, so no split-off energy is given."]}, "run_times": {"this_property": ["r²SCAN single point, 2 runs (62 atoms): 6 s (20 k-points) and 17 s (80 k-points) on 16 vCPUs (AMD EPYC).", "r²SCAN single point with band energies, 2 runs (62 atoms, 20 k-points): 16 s (bands at 28 k-points) and 18 s (bands at 62 k-points) on 16 vCPUs.", "r²SCAN+SOC single point with band energies (62 atoms, 20 k-points, with a search for the band edges over many further k-points): 42 s on 16 vCPUs (Intel Xeon).", "Together these used 26 vCPU-minutes."]}}